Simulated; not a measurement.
{"formula": "CrNiRuRh", "space_group": "Pmmm", "property": "magnetic moments under pressure", "method": {"name": "r²SCAN, from cells of slightly less and more volume with the shape and atoms relaxed, at 0 K", "program": "dft", "known_error": "In our tests of r²SCAN on three strongly magnetic metals, the net moment's fall with pressure was within 12% of the measured one in two of them, but three times too small in YFe₂, and in 29 crystals whose d ln m/d ln V was 1 or more, another meta-GGA found no magnetic order in half, and typically differed by a factor of two in the rest."}, "notes": ["The remaining notes are on the crystal's structure and ground state.", "r²SCAN puts the magnetic metals Cr, Fe and Co too low in energy beside many of their compounds, so one that has been made can seem unstable, most of all where that element is among its competing phases.", "r²SCAN can give a metal moments that are too large, or that the real one lacks, and can choose the wrong order."], "caution": "The crystal's structure or ground state is in some doubt; see the notes after the results.", "structure": {"cell": {"a": 3.653, "b": 3.735, "c": 3.78}, "sites": [["Cr", "1a", 0, 0, 0], ["Ni", "1g", 0, 0.5, 0.5], ["Ru", "1f", 0.5, 0.5, 0], ["Rh", "1d", 0.5, 0, 0.5]], "relaxed_in": "r²SCAN", "starting_structure": "a calculated one from the Alexandria database"}, "values": {"log_moment_slope_with_log_volume": 2.27, "hydrostatic_bulk_modulus_GPa": 192}, "ground_state": {"method": "r²SCAN", "program": "dft", "energy_above_hull_meV_per_atom": 83, "magnetic_order": "ferrimagnetic"}, "notes_on_the_results": {"notes": ["With 2% less and more volume (steps of 0.02 in ln V), and the shape and atoms relaxed, in the same magnetic order, the pressure changes by +4.00 and −3.70 GPa, which is a bulk modulus of 192 GPa. Each 1% of volume changes a by 0.42%, b by 0.33% and c by 0.25%.", "The integral of the spin density's size, which is 1.47 μB per atom, changes by −4.89% when squeezed and by +4.18% when stretched, so d ln m/d ln V is 2.27. The net moment changes by −0.039 and +0.010 μB per formula unit.", "The remaining notes are on the crystal's structure and ground state.", "The ground state leaves out spin–orbit coupling, which is strong on Ru, and can change or remove the moments, and with them the order and any gap."]}, "run_times": {"this_property": ["r²SCAN relaxation in a fixed cell, 6 runs (4 atoms, 4,056 k-points, spin-polarised, 1 step): 19 to 29 s each on 16 vCPUs (Intel Xeon), summing to 2.3 min."]}}